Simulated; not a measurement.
{"material": "amorphous As₄₅S₅₅", "nominal_atomic_percent": {"As": 45.0, "S": 55.0}, "how_its_cells_were_made": "A learned potential (a NEP) cooled 6 melts of about 100 atoms (starting temperature 1200 K) at 0.7 K/ps, under 0.3 GPa, and another, PET-MAD, annealed them. VASP, in r²SCAN+rVV10 without spin, then relaxed each glass's atoms and volume at 0 K. The melts were cooled under a load, which was chosen to bring six trial glasses near their measured densities. So fast a quench leaves more disorder than a real glass has, and the composition may really crystallise or unmix.", "cell": "Number 1 of 6. One cell's values scatter about the glass's.", "atoms_in_the_cell": {"As": 44, "S": 54}, "structure": {"method": "A learned potential's quench, last relaxed in r²SCAN+rVV10 by our DFT code.", "cubic_cell_side_angstrom": 13.652, "positions_angstrom": {"As": [[6.48, 3.13, 2.01], [11.28, 5.97, 13.49], [0.94, 2.7, 7.9], [7.32, 5.6, 6.48], [12.38, 11.79, 0.33], [3.86, 12.36, 0.53], [13.2, 5.51, 2.72], [0.04, 12.08, 4.64], [1.08, 8.62, 5.57], [5.08, 2.98, 5.35], [13.24, 8.86, 3.54], [2.78, 5.93, 10.63], [7.57, 12.25, 10.48], [10.26, 3.66, 13.53], [8.75, 7.43, 11.36], [6.67, 0.92, 13.0], [6.08, 6.97, 9.08], [13.34, 1.3, 9.52], [11.02, 13.51, 3.47], [11.06, 1.89, 7.34], [8.01, 11.79, 2.34], [12.88, 2.38, 1.01], [7.01, 6.43, 2.76], [13.1, 4.4, 10.57], [2.16, 1.26, 1.88], [12.9, 10.9, 10.72], [2.39, 2.68, 12.53], [4.0, 9.28, 10.42], [0.78, 7.52, 1.85], [3.25, 1.49, 10.44], [2.47, 1.18, 5.31], [10.3, 4.56, 5.44], [3.88, 5.72, 2.09], [12.8, 8.91, 12.26], [5.68, 11.66, 7.44], [7.51, 9.6, 4.47], [7.75, 2.28, 6.95], [8.48, 10.72, 12.34], [2.72, 10.9, 11.78], [9.09, 4.28, 7.66], [2.61, 10.63, 7.5], [8.96, 10.46, 7.94], [8.19, 2.46, 10.57], [12.7, 7.05, 7.48]], "S": [[3.39, 7.71, 11.94], [13.08, 4.34, 8.24], [12.53, 0.16, 7.64], [7.69, 7.55, 7.56], [3.88, 2.07, 0.51], [0.7, 10.73, 2.92], [13.25, 0.31, 3.41], [11.87, 2.31, 12.66], [0.19, 4.49, 0.79], [4.41, 1.09, 6.49], [9.34, 0.81, 6.35], [8.22, 11.31, 5.94], [9.42, 12.33, 9.17], [11.47, 11.65, 4.73], [11.71, 12.43, 11.88], [2.76, 7.5, 2.95], [0.91, 6.48, 6.31], [3.89, 12.06, 8.8], [8.19, 4.48, 2.61], [7.09, 11.67, 0.22], [4.53, 10.02, 6.38], [2.21, 9.0, 9.01], [2.91, 3.27, 4.55], [11.91, 2.95, 5.51], [7.22, 5.85, 10.71], [11.12, 6.64, 5.79], [3.47, 4.67, 12.41], [4.31, 12.53, 11.94], [8.64, 0.47, 11.82], [1.72, 13.22, 0.47], [11.47, 9.17, 10.44], [3.11, 13.6, 3.46], [5.2, 5.69, 3.97], [11.51, 9.7, 0.3], [10.6, 12.81, 1.31], [2.64, 3.34, 9.25], [3.26, 10.2, 0.23], [7.84, 1.5, 1.2], [7.13, 8.93, 12.01], [6.48, 2.97, 11.95], [1.45, 0.07, 10.16], [9.01, 9.8, 2.76], [10.95, 2.97, 2.0], [11.03, 5.08, 10.75], [11.24, 6.47, 2.13], [5.69, 6.55, 0.92], [6.89, 1.59, 8.93], [6.13, 1.75, 3.77], [6.11, 11.03, 3.44], [0.57, 6.36, 10.91], [6.88, 10.26, 8.94], [13.0, 9.29, 6.91], [5.55, 5.14, 7.81], [9.11, 6.77, 13.47]]}}, "density": {"method": "The volume that VASP's r²SCAN+rVV10 gave after the learned potential's quench.", "known_error": "It was about 4% under the measured density in 32 chalcogenide glasses and films.", "g_per_cm3": 3.28}, "thermal_conductivity": {"method": "Calculated by the harmonic theory of Allen and Feldman, in r²SCAN+rVV10 without spin, by our plane-wave PAW DFT code. That relaxed the cell's atoms again at its volume, to 0.003 eV/Å, and found its force constants by perturbation theory, at 300 eV and Γ. They were interpolated to 4×4×4 wavevectors, with the long-ranged forces of the Born charges. A mode's diffusivity sums its couplings to the others by the heat flux, and we gave that sum's delta function a Gaussian's standard deviation of 0.56 meV, which is four spacings of the lower half of the modes. The modes have Bose–Einstein statistics, and the structure is frozen at every temperature. Anharmonicity, the long free paths of sound waves, any electrons' heat and a film's interfaces are left out.", "known_error": "It usually reads low, and it failed its check on changes. For about 35 chalcogenide glasses and films at room temperature, it gave a median of about 0.75 of the measured value, and 0.6 to 1.15 for eight in ten. Most bulk selenides read about 0.7, as did Ge₂Sb₂Te₅, the best-measured film, while one laboratory's films and two Te-rich glasses mostly read high. It followed the changes among bulk Ge–Ga–Se glasses, but among like tellurides it did worse than assuming none. Other temperatures are unchecked, and many such glasses soften or crystallise below 600 K.", "at_300_k_w_per_m_k": 0.183, "along_x_y_and_z_at_300_k_w_per_m_k": [0.155, 0.197, 0.195], "by_temperature_w_per_m_k": {"100 K": 0.15, "150 K": 0.166, "200 K": 0.175, "250 K": 0.18, "300 K": 0.183, "400 K": 0.186, "500 K": 0.187, "600 K": 0.188}}, "dielectric_response": {"method": "Perturbation theory in r²SCAN+rVV10 by our DFT code, on one shifted k-point, with the ions' part from the harmonic modes at Γ. One soft mode can dominate that part in a cell.", "known_error": "These weren't checked against measurements, and defect levels in a quenched cell's gap can inflate them. In 99 chalcogenide cells the electronic constant was a median 6% above that of a method in VASP, and the static one 9%.", "electronic_dielectric_constant": 6.96, "static_dielectric_constant": 11.0, "mean_born_charges_e": {"As": 1.7, "S": -1.39}}, "run_times": ["r²SCAN+rVV10 relaxation, perturbation theory with a field and Allen–Feldman sums in our DFT code (98 atoms): 671 s on 16 vCPUs (AMD EPYC)."]}